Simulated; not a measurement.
{"fragment": "Al(CH3CH(CH2)CH3)I2", "formula": "AlC4H9I2", "abbreviations": {"CH3CH(CH2)CH3": "isobutyl, C4H9"}, "face": "θ-CuAl₂(001)", "about": "Part of a network of reactions for the thermal atomic layer deposition of CuAl2 on itself. The slab was cut from the crystal at rev-vdW-DF2's lattice (a = 6.044, c = 4.870 Å), and is 7.1 Å thick, with its lowest 55% of atoms held and Al outermost. In rev-vdW-DF2 it had the lowest surface energy of 29 endings of 9 low-index faces that aren't polar, each in its smallest cell, at chemical potentials midway between those of the film's equilibria with its two neighbouring solids. In rev-vdW-DF2's tests of this slab with Cl, CO and an adatom, a finer k-mesh than the energies' moved an energy of adsorption by up to 0.07 eV (5.8%), a wider cell (where the site was the same) by 0.02 eV (1.8%), and more held layers by 0.10 eV (8.0%), where the percentages are of those energies' mean size. The film is taken to be this form of the crystal, though it may grow in another, or be amorphous.", "method": "Plane-wave PAW DFT. rev-vdW-DF2 made the structures and vibrations, from starts that learned potentials proposed, and r²SCAN+rVV10, optB88-vdW and RPBE are single points on those structures. optB88-vdW is close kin to rev-vdW-DF2, so their agreement shows little, and RPBE has no dispersion, so it binds large fragments too weakly. A star marks what is adsorbed. Each fragment is alone in its cell on a clean face, where a film that grows is crowded and rough. Energies are electronic, with no zero-point energy unless they say so. The slab is Al64Cu24, with its lowest 48 atoms held, in a cell of 1.46 nm² by 25 Å, with a dipole correction. Its k-mesh is 3×3 for structures and 3×3 for energies, which are extrapolated from a Gaussian smearing of 0.2 eV. Each energy had a search for lower electronic states. rev-vdW-DF2's also tested for a magnet, and the other methods have spin only where it found one. Free molecules and solids were relaxed in rev-vdW-DF2 too, in cells and meshes of their own, and each method has one cutoff for them and the slab. Atoms count as bonded within 1.22 times the sum of their covalent radii plus 0.1 Å, and hollows of different stacking aren't told apart. Wavenumbers are with the slab held still, so by the reduced mass the stretch of a bond to one of its atoms is too low, by up to about half where that atom is much the lighter.", "search": "The learned potential PET-MAD relaxed 112 starts, which were made by docking it at random sites. It then tried 96 changes to the lowest. Another learned potential relaxed 144 more starts. DFT relaxed 5 of the proposed structures.", "known_errors": ["Against 9 binding energies of H, O and small molecules on Ru, Rh and Ir, derived from measurements, the mean absolute error was 0.33 eV (29% of the mean size) in rev-vdW-DF2, 0.49 (43%) in r²SCAN+rVV10, 0.33 (29%) in optB88-vdW and 0.29 (25%) in RPBE. In rev-vdW-DF2, all of them were too strong. RPBE's error is mostly that of NH₃ and two alkanes, which it binds too weakly or not at all. In rev-vdW-DF2, 7 differences between them of over 0.2 eV (0.61 on average) were 25% off, and 100% had the right sign. So rev-vdW-DF2 missed our pass mark (0.2 eV and 25%, with differences under 50% off and 85% right in sign). Trends between faces are barely tested. No measured case had a halogen, a precursor or a large ligand, or was on Mo or a compound.", "In all 26 whole reactions that were checked against tabulated enthalpies (of metal halides, carbonyls and RuO₄), all four methods put the way from the gaseous precursor to the film too far uphill, by a mean 1.6 to 1.9 eV a molecule (47% to 57% of the mean size). Their spread doesn't show this error, and how it's shared among the steps is unknown.", "A random 75 early fragments were searched again, about three times as hard and from another seed. In rev-vdW-DF2 that found a state over 0.1 eV lower (3% of a mean formation energy) in 6 of them, by at most 0.8 eV. The larger ones among them had had about 50 to 65 starts on PET-MAD, where later ones have 112."], "first_starts_that_became_something_else_on_PET-MAD": {"Al(CH3CH(CH2)CH3)I* + I*": 20, "Al(CH3CH(CH2)CH3)* + 2 I*": 3, "AlI2* + CH3CH(CH2)CH3*": 1}, "adsorption_energy_eV": {"reaction": "Al(CH3CH(CH2)CH3)I2(g) → Al(CH3CH(CH2)CH3)I2*", "rev-vdW-DF2": -2.1, "r²SCAN+rVV10": -2.07, "optB88-vdW": -2.24, "RPBE": -0.95, "range": "1.29 eV, 70% of their mean size (0.17 eV without RPBE)", "signs": "agree"}, "formation_energy_eV": {"reaction": "Al(solid) + 4 CH4(g) + 2 HI(g) → Al(CH3CH(CH2)CH3)I2* + 4.5 H2(g)", "rev-vdW-DF2": -1.5, "r²SCAN+rVV10": -1.22, "optB88-vdW": -1.86, "RPBE": 0.28, "range": "2.14 eV, 176% of their mean size (0.64 eV without RPBE)", "signs": "differ, but only by RPBE's"}, "desorption": {"about": "Whole, by detailed balance with an ideal gas, assuming that every collision sticks with no barrier, on 15 sites a nm². It may react sooner. The adsorbate's atoms vibrate harmonically on a rigid slab, with imaginary modes and those under 50 cm⁻¹ raised to that, which understates the entropy of what is loosely bound.", "°C": [200, 300, 400], "rev-vdW-DF2_zero_point_change_on_adsorbing_eV": -0.0, "free_energy_of_adsorption_at_10_Pa_eV": {"rev-vdW-DF2": [-0.67, -0.39, -0.1], "r²SCAN+rVV10": [-0.64, -0.35, -0.07], "optB88-vdW": [-0.81, -0.52, -0.24], "RPBE": [0.47, 0.76, 1.05]}, "log10_rate_constant_per_s": {"rev-vdW-DF2": [-3.5, 0.2, 2.8], "r²SCAN+rVV10": [-3.2, 0.5, 3.1], "optB88-vdW": [-5.0, -1.0, 1.8], "RPBE": [8.7, 10.3, 11.4], "range": [13.7, 11.3, 9.6], "range_without_RPBE": [1.8, 1.5, 1.3]}}, "in_rev-vdW-DF2": {"bonded": "Al to 1 Al; I to 1 Al (×2)", "bonds_to_the_slab_Å": {"Al1–Al(s)": [2.58], "I15–Al(s)": [2.81], "I16–Al(s)": [2.8]}, "own_bonds_Å": {"Al1–C2": 1.99, "C2–C5": 1.54, "C5–C7": 1.53, "C5–C11": 1.53, "Al1–I15": 2.75, "Al1–I16": 2.77}, "bader_charge_e": -1.01, "bader_charges_e": {"Al1": 1.18, "C2": -0.66, "C5": 0.09, "C7": 0.01, "C11": 0.01, "I15": -0.74, "I16": -0.73}, "work_function_eV": {"clean": 4.06, "with_it": 4.18}, "largest_move_of_a_slab_atom_Å": 0.42, "wavenumbers_cm-1": "22 27 33 42 54 63 73 79 85 110 113 179 206 247 250 271 342 364 473 590 649 786 895 940 944 993 1001 1151 1156 1180 1284 1312 1342 1359 1391 1424 1431 1437 1449 2871 2885 2896 2911 2954 2962 2966 2993 2998", "poses_and_their_eV_above_it_on_the_structures_mesh": [["Al to 1 Al; I to 1 Al (×2)", 0.0], ["Al to 1 Al; I to 1 Al (×2)", 0.02]], "structure_Å": "Al1 0.00 0.00 2.79; C2 0.78 0.71 4.48; H3 0.65 -0.08 5.25; H4 0.15 1.56 4.80; C5 2.26 1.14 4.41; H6 2.58 1.42 5.43; C7 3.16 0.01 3.93; H8 4.22 0.31 3.94; H9 2.91 -0.29 2.89; H10 3.06 -0.89 4.56; C11 2.42 2.38 3.53; H12 3.47 2.72 3.50; H13 2.11 2.17 2.49; H14 1.81 3.22 3.90; I15 -2.70 0.46 2.98; I16 -0.01 -2.76 3.00; Al(s) 0.59 0.04 0.28; Al(s) -2.35 0.85 0.21; Al(s) -0.30 -3.12 0.24"}, "run_times": ["a search for a fragment's poses with the learned potential PET-MAD (104 atoms): 704 s on 16 vCPUs (AMD EPYC).", "relaxations with a learned potential, and not DFT (104 atoms): 37 s on one shared H100.", "rev-vdW-DF2 relaxation of a slab, 6 runs (88 to 104 atoms): 45 to 759 s each on 16 vCPUs (AMD EPYC, Intel Xeon).", "rev-vdW-DF2 single point on a slab, with a search for lower electronic states, 3 runs (88 to 104 atoms): 29 to 324 s each on 16 vCPUs (AMD EPYC).", "r²SCAN+rVV10 single point on a slab, with a search for lower electronic states, 2 runs (88 to 104 atoms): 112 to 176 s each on 16 vCPUs (AMD EPYC).", "optB88-vdW single point on a slab, with a search for lower electronic states, 2 runs (88 to 104 atoms): 32 to 102 s each on 16 vCPUs (AMD EPYC, Intel Xeon).", "RPBE single point on a slab, with a search for lower electronic states, 2 runs (88 to 104 atoms): 34 to 60 s each on 16 vCPUs (AMD EPYC).", "rev-vdW-DF2 force constants of an adsorbate by finite differences in the DFT code, 3 runs (104 atoms): 861 to 1,236 s each on 16 vCPUs (AMD EPYC, Intel Xeon)."]}